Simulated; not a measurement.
{"fragment": "CH2C(CH2)CH2O", "formula": "C4H6O", "face": "Ru(10-15)", "about": "Part of a network of reactions for the thermal atomic layer deposition of Ru on itself. The slab was cut from the crystal at rev-vdW-DF2's lattice (a = 2.711, c = 4.276 Å), and is 7.2 Å thick, with its lowest 50% of atoms held. It has narrow (0001) terraces, between steps of both close-packed sorts. In rev-vdW-DF2's tests of this slab with Cl, CO and an adatom, a finer k-mesh than the energies' moved an energy of adsorption by up to 0.01 eV (0.6%), a wider cell (where the site was the same) by 0.01 eV (0.6%), and more held layers by 0.13 eV (7.0%), where the percentages are of those energies' mean size.", "method": "Plane-wave PAW DFT. rev-vdW-DF2 made the structures and vibrations, from starts that learned potentials proposed, and r²SCAN+rVV10, optB88-vdW and RPBE are single points on those structures. optB88-vdW is close kin to rev-vdW-DF2, so their agreement shows little, and RPBE has no dispersion, so it binds large fragments too weakly. A star marks what is adsorbed. Each fragment is alone in its cell on a clean face, where a film that grows is crowded and rough. Energies are electronic, with no zero-point energy unless they say so. The slab is Ru80, with its lowest 40 atoms held, in a cell of 1.35 nm² by 25 Å, with a dipole correction. Its k-mesh is 2×2 shifted for structures and 3×3 for energies, which are extrapolated from a Gaussian smearing of 0.2 eV. Each energy had a search for lower electronic states. rev-vdW-DF2's also tested for a magnet, and the other methods have spin only where it found one. Free molecules and solids were relaxed in rev-vdW-DF2 too, in cells and meshes of their own, and each method has one cutoff for them and the slab. Atoms count as bonded within 1.22 times the sum of their covalent radii plus 0.1 Å, and hollows of different stacking aren't told apart. Wavenumbers are with the slab held still, so by the reduced mass the stretch of a bond to one of its atoms is too low, by up to about half where that atom is much the lighter.", "search": "The learned potential PET-MAD relaxed 112 starts, which were made by docking it at random sites. It then tried 96 changes to the lowest. Another learned potential relaxed 144 more starts. DFT relaxed 5 of the proposed structures.", "known_errors": ["Against 9 binding energies of H, O and small molecules on Ru, Rh and Ir, derived from measurements, the mean absolute error was 0.33 eV (29% of the mean size) in rev-vdW-DF2, 0.49 (43%) in r²SCAN+rVV10, 0.33 (29%) in optB88-vdW and 0.29 (25%) in RPBE. In rev-vdW-DF2, all of them were too strong. RPBE's error is mostly that of NH₃ and two alkanes, which it binds too weakly or not at all. In rev-vdW-DF2, 7 differences between them of over 0.2 eV (0.61 on average) were 25% off, and 100% had the right sign. So rev-vdW-DF2 missed our pass mark (0.2 eV and 25%, with differences under 50% off and 85% right in sign). Trends between faces are barely tested. No measured case had a halogen, a precursor or a large ligand, or was on Mo or a compound.", "A random 75 early fragments were searched again, about three times as hard and from another seed. In rev-vdW-DF2 that found a state over 0.1 eV lower (3% of a mean formation energy) in 6 of them, by at most 0.8 eV. The larger ones among them had had about 50 to 65 starts on PET-MAD, where later ones have 112."], "first_starts_that_became_something_else_on_PET-MAD": {"CH2C(CH2)CHO* + H*": 11, "cyclo[C(CH2)CH2OCH2]*": 3, "CH2C(CH2)CO* + 2 H*": 2, "cyclo[C(CH2)2CH2O]*": 1}, "formation_energy_eV": {"reaction": "4 CH4(g) + H2O(g) → CH2C(CH2)CH2O* + 6 H2(g)", "rev-vdW-DF2": 2.31, "r²SCAN+rVV10": 2.52, "optB88-vdW": 2.3, "RPBE": 4.11, "range": "1.81 eV, 64% of their mean size (0.22 eV without RPBE)", "signs": "agree"}, "in_rev-vdW-DF2": {"bonded": "C to 2 Ru; C to 1 Ru (×2); O to 1 Ru", "bonds_to_the_slab_Å": {"C1–Ru(s)": [2.27, 2.48], "C4–Ru(s)": [2.12], "C5–Ru(s)": [2.24], "O11–Ru(s)": [1.92]}, "own_bonds_Å": {"C1–C4": 1.44, "C4–C5": 1.43, "C4–C8": 1.52, "C8–O11": 1.42}, "bader_charge_e": -0.68, "bader_charges_e": {"C1": -0.21, "C4": -0.09, "C5": -0.15, "C8": 0.52, "O11": -0.96}, "work_function_eV": {"clean": 4.87, "with_it": 4.58}, "d_band_centre_of_the_bonded_atoms_when_clean_eV": -1.32, "largest_move_of_a_slab_atom_Å": 0.09, "wavenumbers_cm-1": "65 109 117 205 294 311 326 376 465 493 579 691 747 813 879 912 938 969 982 996 1188 1256 1293 1335 1384 1409 1435 2745 2866 2900 3016 3078 3106", "poses_and_their_eV_above_it_on_the_structures_mesh": [["C to 2 Ru; C to 1 Ru (×2); O to 1 Ru", 0.0], ["C to 1 Ru (×3); O to 1 Ru", 0.12], ["C to 1 Ru (×2); C to 2 Ru; O to 3 Ru", 0.15], ["C to 1 Ru (×2); C to 2 Ru; O to 2 Ru", 0.25], ["C to 2 Ru; H to 1 Ru; C to 1 Ru (×2); O to 2 Ru", 0.26]], "structure_Å": "C1 0.00 0.00 1.64; H2 0.65 -0.84 1.99; H3 -1.07 -0.22 1.71; C4 0.45 1.33 1.99; C5 1.84 1.60 1.83; H6 2.21 2.60 2.06; H7 2.57 0.79 1.96; C8 -0.52 2.44 2.32; H9 -1.53 2.16 1.97; H10 -0.57 2.59 3.42; O11 -0.14 3.69 1.75; Ru(s) 0.76 1.24 -0.10; Ru(s) 0.97 -1.45 -0.12; Ru(s) 0.40 3.92 -0.08"}, "run_times": ["a search for a fragment's poses with the learned potential PET-MAD (91 atoms): 562 s on 16 vCPUs (AMD EPYC).", "relaxations with a learned potential, and not DFT (91 atoms): 24 s on one shared H100.", "rev-vdW-DF2 relaxation of a slab, 6 runs (80 to 91 atoms): 45 to 728 s each on 16 vCPUs (AMD EPYC, Intel Xeon).", "rev-vdW-DF2 single point on a slab, with a search for lower electronic states, 3 runs (80 to 91 atoms): 31 to 1,123 s each on 16 vCPUs (AMD EPYC, Intel Xeon).", "r²SCAN+rVV10 single point on a slab, with a search for lower electronic states, 2 runs (80 to 91 atoms): 170 to 293 s each on 16 vCPUs (AMD EPYC).", "optB88-vdW single point on a slab, with a search for lower electronic states, 2 runs (80 to 91 atoms): 45 to 75 s each on 16 vCPUs (AMD EPYC).", "RPBE single point on a slab, with a search for lower electronic states, 2 runs (80 to 91 atoms): 39 to 64 s each on 16 vCPUs (AMD EPYC).", "rev-vdW-DF2 force constants of an adsorbate by finite differences in the DFT code, 2 runs (91 atoms): 785 to 1,851 s each on 16 vCPUs (Intel Xeon)."]}